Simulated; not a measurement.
{"series": "Guests making the same hops into vacancies of amorphous TaN, in which only the guest changes", "guest": "Ru", "host": "amorphous TaN", "what": "One Ru atom on a site of Ta, hopping into a vacancy of that site's element beside it. A real glass needn't diffuse by vacancies, which can close up, above all when it's warm.", "method": "Plane-wave PAW DFT in our DFT code, in neutral cells at the host's own lattice, with a Gaussian smearing of 0.1 eV and no vibrational terms. r²SCAN relaxed the atoms to about 0.025 eV/Å, and ran climbing-image elastic bands to 0.06, at the one k-point (¼, ¼, ¼) and without the program's default test that a top has only one unstable direction. Its energies are single points with a search for lower electronic states, on a shifted 2×2×2 mesh, with a smooth cutoff centred on 510 eV, and are extrapolated to no smearing. PBEsol and RPBE have the same structures, scaled to the host's volume in that functional, with no relaxation or search of their own, so a very low barrier can come out negative. They start from r²SCAN's state, or for a foreign guest from V to Ni afresh, with a moment on it.", "search": "The learned potential PET-MAD-S 1.6 tried 24 random vacancies, each with up to three of its nearest like atoms. 23 stayed open at both ends of a hop with a barrier, and each took its easiest such hop. r²SCAN ran 12 of them for the host's own atom, and these are among those that it confirmed. So they aren't a fair sample of all its sites, and probably favour that atom over a guest. A guest starts from that atom's band. The potential also relaxed three bowed paths for it, and r²SCAN ran the lowest that went another way, if that was about as low. Other neighbours' hops, and the vacancy's way back round the guest, weren't tried.", "definitions": "The substitution energy is that of exchanging a host atom for the guest, with both elements as reservoirs. It and the binding count from any lower state to which the host relaxed once its atom was put back (host_settled_by_eV). A vacancy's formation energy is against its own element too. The binding is positive where the guest makes the vacancy cheaper to form. The barrier is the path's top over its start. The activation over the host's own atom is the guest's barrier, less that atom's on the same hop and less the binding. An element's reference is its crystal, relaxed in each functional: hexagonal close-packed Ru; body-centred cubic Ta. A rate is (kT/h) exp(−barrier/kT), with that prefactor assumed, for a guest that is already at the start. It ignores the hop back, and so is no rate of diffusion. Neighbours lie within 0.45 Å of the sum of the two covalent radii. Charges and volumes are Bader's, and are null where the program warned of unstable basins at or beside the guest, and for Be, whose charges proved erratic. Moments are Hirshfeld's, and in a host that is otherwise no magnet a small one on the cell alone may be an artefact. atoms_near lists those within 3.6 Å of the guest, by their x, y and z from it in Å. band is at the one k-point, and gives each image's distance of the guest from its start in Å, and its energy in eV. Of the other bands, an unfinished one was usually stopped as too high, so its top is no saddle, and one to no well ends under 0.05 eV below its top. band's_warnings are the program's own codes. estimated_change_at_a_relaxed_volume_eV comes from the pressures and the bulk modulus, and isn't included in any value.", "lab_check": "This sort of host hasn't been checked. In metallic glasses, changes between guests in the main method's mean activation over the host's own atom missed those in measured activation energies of diffusion by 105% of their size.", "known_errors": "Sites differ, and one guest's barriers in one host scatter by a median 60% of their mean. A missed path leaves a barrier too high. Twice as many bowed paths from another seed moved 48 barriers by a mean of 0.000 eV (0.0% of their mean size). Going from the one k-point to the mesh moved 1309 barriers of voids and vacancies by a mean of 0.05 eV (5% of their mean size), and a 3×3×3 mesh then moved 16 voids' barriers by a mean of 0.02 eV (1% of their mean size). VASP's r²SCAN, on the same structures, differed from 23 barriers by a mean of 0.005 eV (0.5% of their mean size). The test of a top's order left 13 voids' barriers unchanged, 12 of them in metallic glasses. Three more, in trial cells of nitrides, gave no comparison, as the repeat found a lower start. No larger cell was tried.", "the_host": {"cells": "3 periodic cells with no surface, chosen from four or five for a low energy and no strong Bragg peak, though so small a cell can be partly ordered or demixed. Learned potentials quenched them from the melt (NEP89, under 1 GPa, at about 600 K/ps; PET-MAD-S 1.6 at about 300 K/ps), with springs to keep hot anions from pairing. The learned PET-MAD-S 1.6 annealed each briefly and kept whichever of 430 or more local disturbances, swaps of unlike atoms among them, lowered it, and r²SCAN relaxed it to about zero stress. Such a glass can still settle further, and a deposited film can be more porous, less pure or crystalline.", "atoms_in_a_cell": {"N": 56, "Ta": 56}, "in_r²SCAN_without_spin": {"density_g_cm3": 13.41, "one_cell's_rough_bulk_modulus_GPa": 250, "states_at_the_Fermi_level_per_eV_and_atom": 0.26, "mean_Bader_charges_e": {"N": -1.7, "Ta": 1.7}}}, "over_the_hops": {"on_Ta_sites": {"substitution_energy_eV": {"count": 4, "mean": {"r²SCAN": 2.38, "PBEsol": 2.47, "RPBE": 2.24}, "r²SCAN's_range": [1.63, 2.85], "r²SCAN's_standard_error": 0.27, "methods'_agreement_beyond_0.05_eV": {"on_each_member's_sign": {"agree": 4, "disagree": 0}, "on_each_pair's_order": {"agree": 6, "disagree": 0}}}, "activation_over_the_host's_own_atom_eV": {"count": 3, "mean": {"r²SCAN": -1.06, "PBEsol": -1.12, "RPBE": -1.07}, "r²SCAN's_range": [-2.0, -0.46], "r²SCAN's_standard_error": 0.47, "methods'_agreement_beyond_0.05_eV": {"on_each_member's_sign": {"agree": 3, "disagree": 0}, "on_each_pair's_order": {"agree": 2, "disagree": 0, "too_close_to_tell": 1}}}}}, "hops": [{"hop": 1, "cell": 1, "between_sites_of": "Ta", "no_binding": "Beside the vacancy the guest led to an arrangement that is lower for the host's own atom too, and that gain would count as binding.", "doubts": ["Some of these results are doubtful; see the notes after them."], "substitution_energy_eV": {"r²SCAN": 2.39, "PBEsol": 2.49, "RPBE": 2.22}, "barrier_of_the_host's_own_atom_eV": {"r²SCAN": 1.26, "PBEsol": 1.33, "RPBE": 1.25}, "vacancy's_formation_energy_with_no_guest_eV": {"r²SCAN": 1.42, "PBEsol": 1.67, "RPBE": 1.04}, "in_r²SCAN": {"with_no_vacancy": {"distance_from_the_site_Å": 0.2, "neighbours": {"N": {"count": 4, "shortest_Å": 2.07, "mean_Å": 2.14}, "Ta": {"count": 9, "shortest_Å": 2.61, "mean_Å": 3.08}}, "charge_e": 0.38, "volume_Å³": 14.8, "moment_μB": 0.0}, "at_the_start": {"neighbours": {"N": {"count": 4, "shortest_Å": 2.1, "mean_Å": 2.14}, "Ta": {"count": 8, "shortest_Å": 2.81, "mean_Å": 3.1}}, "charge_e": 0.48, "volume_Å³": 16.8, "moment_μB": 0.0}, "at_the_top": {"neighbours": {"N": {"count": 5, "shortest_Å": 2.09, "mean_Å": 2.21}, "Ta": {"count": 7, "shortest_Å": 2.67, "mean_Å": 3.15}}, "charge_e": 0.72, "volume_Å³": 16.0, "moment_μB": 0.7, "cell's_moment_μB": 0.8, "moment's_size_in_each_method_μB": {"r²SCAN": 0.7, "PBEsol": 0.0, "RPBE": 0.0}, "atoms_near": "N -1.66 -1.05 -0.70; N 1.64 0.68 1.14; N 1.29 0.81 -1.56; N -1.14 1.11 1.66; N 1.03 -2.11 0.04; Ta 0.36 2.45 1.00; Ta 2.07 -1.09 -1.56; Ta -0.43 -2.58 -1.37; Ta 2.66 -1.33 1.22; Ta 2.93 1.35 -0.31; N 0.65 -1.55 -2.86; N -1.64 -1.95 2.23; N -1.18 3.33 -0.28; Ta -2.52 -0.09 2.51; Ta -0.03 -3.19 1.60"}, "moving_most_across_the_top": "the guest", "jump_Å": 2.57, "neighbours_left_behind": 8, "other_atoms_that_moved_over_1_Å": [], "band": [[0.0, 0.0], [0.1, 0.34], [0.8, 1.05], [1.4, 0.84], [2.2, 0.01], [2.8, -0.57], [3.0, -0.79], [3.1, -1.07], [2.8, -0.82], [2.6, -0.54], [2.6, -0.48]], "band's_warnings": ["neb_end_point"], "moved_with_spin": false, "rise_in_the_cell's_pressure_from_start_to_top_GPa": -0.58, "estimated_change_at_a_relaxed_volume_eV": {"barrier": 0.02}}, "notes_on_the_results": {"doubts": ["Between its ends the band dips 0.6 eV below both, so the barrier isn't that of leaving the lowest state on the way."]}}, {"hop": 2, "cell": 2, "between_sites_of": "Ta", "substitution_energy_eV": {"r²SCAN": 2.64, "PBEsol": 2.76, "RPBE": 2.55}, "activation_over_the_host's_own_atom_eV": {"r²SCAN": -0.46, "PBEsol": -0.72, "RPBE": -0.45}, "barrier_of_the_host's_own_atom_eV": {"r²SCAN": 1.63, "RPBE": 1.68}, "vacancy's_formation_energy_with_no_guest_eV": {"r²SCAN": 2.39, "PBEsol": 2.97, "RPBE": 1.88}, "in_r²SCAN": {"with_no_vacancy": {"distance_from_the_site_Å": 0.3, "neighbours": {"N": {"count": 5, "shortest_Å": 2.04, "mean_Å": 2.15}, "Ta": {"count": 9, "shortest_Å": 2.79, "mean_Å": 3.07}}, "charge_e": 0.61, "volume_Å³": 13.7, "moment_μB": 0.0}, "at_the_start": {"neighbours": {"N": {"count": 5, "shortest_Å": 2.08, "mean_Å": 2.12}, "Ta": {"count": 8, "shortest_Å": 2.73, "mean_Å": 3.06}}, "volume_Å³": 14.4, "moment_μB": 0.0}, "at_the_top": {"neighbours": {"N": {"count": 5, "shortest_Å": 2.04, "mean_Å": 2.27}, "Ta": {"count": 7, "shortest_Å": 2.79, "mean_Å": 3.18}}, "charge_e": 0.68, "volume_Å³": 16.6, "moment_μB": 0.6, "cell's_moment_μB": 0.8, "moment's_size_in_each_method_μB": {"r²SCAN": 0.6, "PBEsol": 0.0, "RPBE": 0.0}, "atoms_near": "N -1.80 0.94 0.21; N 1.26 -1.67 -0.24; N -1.15 -1.72 0.75; N 1.42 1.02 1.64; N 0.35 2.12 -1.50; Ta -0.54 -2.48 -1.17; Ta -1.09 2.82 0.24; Ta 2.94 -0.18 0.81; Ta 2.19 -1.30 -1.93; Ta 0.49 -2.81 1.51; N -0.87 0.54 3.08; N 0.40 -1.64 -2.87; Ta 1.08 -0.39 3.17; N 2.17 -1.64 2.04; Ta 0.25 2.41 2.66"}, "moving_most_across_the_top": "the guest", "at_the_end": {"neighbours": {"N": {"count": 4, "shortest_Å": 2.08, "mean_Å": 2.12}, "Ta": {"count": 6, "shortest_Å": 2.56, "mean_Å": 2.84}}, "charge_e": 0.35, "volume_Å³": 15.7, "moment_μB": 0.0}, "jump_Å": 3.49, "neighbours_left_behind": 11, "other_atoms_that_moved_over_1_Å": [], "band": [[0.0, 0.0], [0.2, 0.31], [0.7, 0.42], [1.2], [1.6], [1.9, 0.05], [2.1, -0.3], [2.4, -0.14], [3.0, -0.21], [3.5, -0.71], [3.5, -0.88]], "other_bands'_tops_eV": ["0.87 (unfinished)"], "moved_with_spin": false, "rise_in_the_cell's_pressure_from_start_to_top_GPa": -1.87, "estimated_change_at_a_relaxed_volume_eV": {"barrier": -0.02}}}, {"hop": 3, "cell": 2, "between_sites_of": "Ta", "substitution_energy_eV": {"r²SCAN": 2.85, "PBEsol": 2.87, "RPBE": 2.61}, "activation_over_the_host's_own_atom_eV": {"r²SCAN": -0.72, "PBEsol": -0.7}, "barrier_of_the_host's_own_atom_eV": {"r²SCAN": 1.21, "PBEsol": 1.28, "RPBE": 1.1}, "vacancy's_formation_energy_with_no_guest_eV": {"r²SCAN": 2.35, "PBEsol": 2.76, "RPBE": 1.87}, "in_r²SCAN": {"with_no_vacancy": {"distance_from_the_site_Å": 0.2, "neighbours": {"N": {"count": 5, "shortest_Å": 2.08, "mean_Å": 2.17}, "Ta": {"count": 9, "shortest_Å": 2.69, "mean_Å": 3.04}}, "charge_e": 0.56, "volume_Å³": 14.0, "moment_μB": 0.0}, "at_the_start": {"neighbours": {"N": {"count": 5, "shortest_Å": 2.04, "mean_Å": 2.17}, "Ta": {"count": 8, "shortest_Å": 2.67, "mean_Å": 3.06}}, "charge_e": 0.65, "volume_Å³": 14.2, "moment_μB": 0.0}, "at_the_top": {"neighbours": {"N": {"count": 3, "shortest_Å": 1.93, "mean_Å": 2.04}, "Ta": {"count": 6, "shortest_Å": 2.66, "mean_Å": 3.02}}, "charge_e": 0.6, "volume_Å³": 16.2, "moment_μB": 0.8, "cell's_moment_μB": 0.9, "moment's_size_in_each_method_μB": {"r²SCAN": 0.8, "PBEsol": 0.0, "RPBE": 0.5}, "atoms_near": "N 1.09 1.59 -0.05; N 0.48 -1.51 -1.26; N -1.77 1.24 0.00; Ta -0.83 -2.52 0.07; N 0.64 -2.16 1.43; Ta 2.10 -1.97 -0.08; N -1.01 0.28 2.69; Ta -0.47 2.77 -0.71; Ta -3.12 -0.20 0.16; Ta 2.82 0.57 1.32; N 3.21 -0.30 -0.66; N 1.74 -0.31 2.78; N -2.46 -1.97 1.23; Ta -1.93 2.07 1.88; N -0.67 -0.01 -3.34"}, "moving_most_across_the_top": "the guest", "at_the_end": {"neighbours": {"N": {"count": 3, "shortest_Å": 1.92, "mean_Å": 2.02}, "Ta": {"count": 6, "shortest_Å": 2.57, "mean_Å": 2.95}}, "charge_e": 0.36, "volume_Å³": 17.1, "moment_μB": 0.0}, "jump_Å": 2.58, "neighbours_left_behind": 9, "other_atoms_that_moved_over_1_Å": [], "band": [[0.0, 0.0], [0.5, 0.61], [1.3, -0.29], [1.7, -1.07], [1.9, -0.83], [1.9, -1.04], [2.0, -1.05], [2.4, -0.74], [2.7, -1.18], [2.6, -1.24]], "moved_with_spin": false, "rise_in_the_cell's_pressure_from_start_to_top_GPa": 0.56, "estimated_change_at_a_relaxed_volume_eV": {"barrier": -0.01}}, "notes_on_the_results": {"doubts": ["At the end, a host atom lies over 1 Å from its place in the hop of the host's own atom."]}}, {"hop": 4, "cell": 3, "between_sites_of": "Ta", "doubts": ["Some of these results are doubtful; see the notes after them."], "activation_over_the_host's_own_atom_eV": {"r²SCAN": -2.0, "PBEsol": -1.94, "RPBE": -2.13}, "barrier_of_the_host's_own_atom_eV": {"r²SCAN": 2.21, "PBEsol": 2.28, "RPBE": 2.02}, "vacancy's_formation_energy_with_no_guest_eV": {"PBEsol": 2.16, "RPBE": 1.32}, "in_r²SCAN": {"with_no_vacancy": {"distance_from_the_site_Å": 0.2, "neighbours": {"N": {"count": 5, "shortest_Å": 2.11, "mean_Å": 2.24}, "Ta": {"count": 10, "shortest_Å": 2.65, "mean_Å": 3.07}}, "charge_e": 0.25, "volume_Å³": 15.4, "moment_μB": 0.0}, "at_the_start": {"neighbours": {"N": {"count": 5, "shortest_Å": 2.14, "mean_Å": 2.28}, "Ta": {"count": 10, "shortest_Å": 2.73, "mean_Å": 3.21}}, "charge_e": 0.39, "volume_Å³": 16.7, "moment_μB": 0.0, "atoms_near": "N 1.25 -1.72 -0.16; N 0.42 -0.43 2.05; N -1.73 0.87 1.04; N -1.10 0.93 -1.84; N 2.42 0.75 0.59; Ta -2.62 0.20 -0.73; Ta -0.26 1.46 2.32; Ta -1.60 -1.11 1.95; Ta 1.68 -1.44 -2.16; N -0.26 -2.15 -2.29; Ta 1.33 -2.27 1.89; Ta 2.78 1.16 -1.36; N -0.74 -2.91 1.39; N 1.55 0.39 -2.94; Ta -1.08 -0.46 -3.32; Ta 3.33 -1.15 0.19; Ta 2.06 2.69 1.08; Ta 2.42 0.27 2.65"}, "at_the_top": {"neighbours": {"N": {"count": 3, "shortest_Å": 2.06, "mean_Å": 2.26}, "Ta": {"count": 9, "shortest_Å": 2.64, "mean_Å": 3.11}}, "charge_e": 0.11, "volume_Å³": 17.9, "moment_μB": 0.5, "cell's_moment_μB": 0.5, "moment's_size_in_each_method_μB": {"r²SCAN": 0.5, "PBEsol": 0.0, "RPBE": 0.0}}, "moving_most_across_the_top": "Ta, 2.9 Å from the guest", "at_the_end": {"neighbours": {"N": {"count": 4, "shortest_Å": 2.05, "mean_Å": 2.1}, "Ta": {"count": 7, "shortest_Å": 2.68, "mean_Å": 3.01}}, "charge_e": 0.46, "volume_Å³": 16.4, "moment_μB": 0.0}, "jump_Å": 3.19, "neighbours_left_behind": 12, "other_atoms_that_moved_over_1_Å": [], "band": [[0.0, 0.0], [0.1, 0.03], [0.3], [0.9, -0.71], [1.6, -0.56], [2.0, -0.86], [2.6, -0.39], [2.8, -0.07], [2.8, -0.86], [3.0, -0.56], [3.2]], "band's_warnings": ["neb_end_point"], "other_bands'_tops_eV": ["0.36 (unfinished)"], "moved_with_spin": false, "rise_in_the_cell's_pressure_from_start_to_top_GPa": 1.37, "estimated_change_at_a_relaxed_volume_eV": {"barrier": 0.0}}, "notes_on_the_results": {"doubts": ["Between its ends the band dips 0.7 eV below both, so the barrier isn't that of leaving the lowest state on the way."]}}], "run_times": ["r²SCAN relaxations and elastic bands in our DFT code, for a hop into a vacancy, 8 runs (111 atoms): 43 to 153 s each on one H200.", "searches for lower electronic states, and single points in r²SCAN, PBEsol and RPBE, in our DFT code, 13 runs (111 to 112 atoms): 41 to 148 s each on one H200.", "a search for paths on the learned potential PET-MAD-S 1.6, 4 runs (111 atoms): 597 to 880 s each on 4 vCPUs (AMD EPYC).", "r²SCAN relaxations in our DFT code, of a guest on the host's site, 4 runs (112 atoms): 14 to 17 s each on one H200.", "r²SCAN relaxation of an element's crystal in our DFT code, 2 runs (1 to 2 atoms): 11 to 12 s each on 8 vCPUs (AMD EPYC).", "PBEsol relaxation of an element's crystal in our DFT code, 2 runs (1 to 2 atoms): 8 to 9 s each on 8 vCPUs (AMD EPYC).", "RPBE relaxation of an element's crystal in our DFT code, 2 runs (1 to 2 atoms): 8 to 9 s each on 8 vCPUs (AMD EPYC).", "searches for lower electronic states, and single points in r²SCAN, PBEsol and RPBE, in our DFT code, 2 runs (112 atoms): 44 s each on one H100."]}